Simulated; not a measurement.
{"reaction": "Si(NEt2)4 → Si(NHEt)(NEt2)3 + C2H4", "what": "Loss of an alkene from NEt2 in tetrakis(diethylamino)silane, in the gas", "ligands": {"NEt2": "diethylamido", "NHEt": "ethylamido"}, "about": "Each species is calculated as one uncharged molecule in vacuum, in its lowest form found, whatever its form in a real solid, liquid or vapour. Molecules are chosen to fill series, and some have never been made.", "series": ["Loss of an alkene from NEt2 in M(NEt2)4, in the gas", "Loss of an alkene from X in SiX4, in the gas", "Loss of an alkene from NEt2 in Si(NEt2)Z3, in the gas"], "method": {"program": "The DFT code, in Gaussian basis sets, with all electrons and scalar relativity (X2C).", "structures": "Shapes, conformers and spins were searched with the learned potential OrbMol-v2. The lowest few of each spin were then relaxed in PBE0-D3(BJ), which also gave the harmonic vibrations. That used x2c-TZVPPall on C and H, and the energies' basis on other atoms.", "energies": "Single points on those structures, each with a search for lower electronic states, in x2c-TZVPPall (quadruple zeta from K on) with added diffuse functions, and with no counterpoise correction. Open shells are unrestricted, and so is a singlet where that lowers it. Each species has the spin that is lowest in ωB97M-V, which is the main method. ωB97M(2) is a double hybrid.", "thermal_terms": "An ideal gas at 1 bar, of rigid rotors with PBE0-D3(BJ)'s unscaled harmonic vibrations. The entropy of modes under about 100 cm⁻¹ is damped by Grimme's formula. Only one conformer counts, so entropies and free energies of floppy molecules are rough. All the methods share these terms, and the spin–orbit shift.", "charges_and_bond_orders": "Intrinsic charges and spin populations come from the DFT code's own form of intrinsic atomic orbitals, and bond orders are Wiberg–Mayer indices in similar orbitals.", "spin_orbit_coupling": "Only degenerate radicals' first-order lowering is counted, from their PBE0 orbitals, or for a free atom from the DFT code's built-in PBE atom."}, "check_against_measurements": "This kind of step is unchecked, as the check had no such case. On 16 measured enthalpies of reductive elimination (of H2, CH4, SiH4 or a halogen, mostly from groups 13 and 14), ωB97M-V is off by a mean of 11 kJ/mol (3.7%), and passes the marks that were set beforehand.", "check_of_the_search": "Of 139 random reactions that were searched again, with 2.5 times the effort and other random starts, 0 of 263 species and 2 of 32 saddles came out over 4 kJ/mol lower. The largest fall in a barrier was 41 kJ/mol (13%). The reaction enthalpies moved by a mean of 0.1 kJ/mol (0.04%). That leaves out 1 whose repeat hadn't ended.", "products_less_reactants": {"enthalpy_at_298_K_kJ_per_mol": {"ωB97M-V": 75.4, "PBE0-D3(BJ)": 82.6, "r²SCAN-D4": 75.9, "ωB97M(2)": 75.8}, "agreement": "The 4 values agree on its sign. They span 7 kJ/mol, or 10% of ωB97M-V's.", "its_parts_kJ_per_mol": {"ωB97M-V electronic energy": 86.2, "spin–orbit shift": 0.0, "PBE0-D3(BJ) zero-point energy": -15.5, "heating to 298 K": 4.8}, "PBE0-D3(BJ)_entropy_at_298_K_J_per_mol_K": 194, "ωB97M-V_Gibbs_energy_at_1_bar_kJ_per_mol": {"298 K": 17, "500 K": -21, "700 K": -58}, "D3(BJ)_dispersion's_part_of_PBE0's_value_kJ_per_mol": 24.0}, "barrier": {"path": "One step, in the reactant's spin, in which a hydrogen moves from the alkyl group's second carbon to the ligand's donor atom, whose bond to that group breaks. No other mechanism was searched, and one may be faster.", "search": "It's the lowest found in 48 tries with the learned potential OrbMol-v2, refined in PBE0-D3(BJ). It was followed downhill to both sides in PBE0-D3(BJ) too.", "check_against_measurements": "This kind of step is unchecked, as the check had no such case. A check on 9 measured activation energies (of β-hydride elimination from alkyls of B, Al and Ga, and of the decay of SiH4, Si2H6 and GeH4) missed its marks, as only 5 gave a saddle in PBE0. With ωB97M-V added for such saddles, 9 of the same cases give one, and ωB97M-V is off by a mean of 10 kJ/mol (6.3%), and most on Si2H6, whose saddle lies under its products. Its changes between like molecules are 83% off, and too few are clear for a verdict.", "from_the_separate_reactants_to_the_saddle_without_tunnelling": {"enthalpy_at_298_K_kJ_per_mol": {"ωB97M-V": 286.9, "PBE0-D3(BJ)": 284.0, "r²SCAN-D4": 279.9, "ωB97M(2)": 288.4}, "agreement": "The 4 values agree on its sign. They span 9 kJ/mol, or 3% of ωB97M-V's.", "its_parts_kJ_per_mol": {"ωB97M-V electronic energy": 301.2, "spin–orbit shift": 0.0, "PBE0-D3(BJ) zero-point energy": -14.0, "heating to 298 K": -0.2}, "PBE0-D3(BJ)_entropy_at_298_K_J_per_mol_K": 9, "ωB97M-V_Gibbs_energy_at_1_bar_kJ_per_mol": {"298 K": 284, "500 K": 282, "700 K": 281}, "D3(BJ)_dispersion's_part_of_PBE0's_value_kJ_per_mol": -1.9}, "saddle_in_PBE0-D3(BJ)": {"imaginary_wavenumber_cm⁻¹": 586, "breaking": [{"bond": "C–H", "length_Å": 1.798, "order": 0.23}, {"bond": "N–C", "length_Å": 1.575, "order": 0.82}], "forming": [{"bond": "N–H", "length_Å": 1.11, "order": 0.61}], "moving_hydrogen's_intrinsic_charge_e": 0.29, "centre's_intrinsic_charge_e": 1.48, "atoms_Å": "Si 0.000 0.000 0.000; C -3.289 -1.587 1.536; C -2.591 -0.442 0.823; N -1.491 -0.838 -0.041; C -1.867 -1.651 -1.187; C -1.632 -3.142 -1.007; H -3.782 -2.260 0.833; H -4.057 -1.194 2.206; H -2.585 -2.173 2.128; H -3.339 0.114 0.236; H -2.200 0.258 1.563; H -1.329 -1.307 -2.075; H -2.926 -1.470 -1.406; H -0.580 -3.346 -0.802; H -2.208 -3.539 -0.171; H -1.917 -3.688 -1.909; C 1.174 2.459 -2.939; C 1.214 2.057 -1.475; N 0.014 1.398 -0.997; C -1.189 2.221 -1.003; C -2.132 1.944 -2.162; H 0.990 1.596 -3.583; H 2.127 2.906 -3.230; H 0.393 3.196 -3.133; H 1.415 2.954 -0.870; H 2.069 1.397 -1.312; H -1.737 2.086 -0.064; H -0.888 3.275 -1.012; H -3.001 2.606 -2.119; H -2.489 0.914 -2.124; H -1.638 2.091 -3.122; C 3.118 -1.630 0.750; C 1.846 -2.174 0.211; N 1.326 -1.010 -0.713; C 1.335 -1.310 -2.158; C 2.737 -1.476 -2.709; H 2.280 -0.534 -0.404; H 3.098 -1.419 1.819; H 3.997 -2.221 0.494; H 1.939 -3.039 -0.450; H 1.044 -2.384 0.922; H 0.820 -0.500 -2.677; H 0.752 -2.218 -2.321; H 3.316 -0.559 -2.592; H 2.684 -1.719 -3.772; H 3.282 -2.271 -2.200; C 0.724 2.753 2.187; C 1.349 1.396 1.914; N 0.380 0.344 1.625; C 0.155 -0.597 2.707; C -0.489 0.015 3.940; H 1.495 3.493 2.415; H 0.168 3.103 1.316; H 0.031 2.710 3.027; H 2.071 1.479 1.095; H 1.949 1.077 2.771; H -0.482 -1.400 2.332; H 1.106 -1.066 2.993; H 0.149 0.781 4.386; H -1.450 0.475 3.701; H -0.656 -0.754 4.697"}}, "rates": {"method": "Transition-state theory for this one path, with no tunnelling or recrossing. It's capped where the step or its reverse would outrun the collisions of hard spheres 5 Å across. It's the forward rate alone, in the high-pressure limit, so a small molecule at a reactor's pressure can be far slower, and a surface far faster. The rates aren't checked against measurements, and an error of 10 kJ/mol changes one 8-fold at 300 °C. The methods share their entropies, whose error can be tenfold too, and isn't in the spread.", "200 °C": {"log10_of_the_rate_per_s": {"ωB97M-V": -18.2, "PBE0-D3(BJ)": -17.9, "r²SCAN-D4": -17.4, "ωB97M(2)": -18.4}, "spread_across_methods_in_powers_of_ten": 0.9, "in_ωB97M-V": {"set_by": "the saddle", "ΔH_kJ_per_mol": 287, "log10_of_the_prefactor_of_exp(−ΔH/RT)_per_s": 13.5}}, "300 °C": {"log10_of_the_rate_per_s": {"ωB97M-V": -12.6, "PBE0-D3(BJ)": -12.3, "r²SCAN-D4": -12.0, "ωB97M(2)": -12.7}, "spread_across_methods_in_powers_of_ten": 0.8, "in_ωB97M-V": {"set_by": "the saddle", "ΔH_kJ_per_mol": 287, "log10_of_the_prefactor_of_exp(−ΔH/RT)_per_s": 13.6}}, "400 °C": {"log10_of_the_rate_per_s": {"ωB97M-V": -8.6, "PBE0-D3(BJ)": -8.4, "r²SCAN-D4": -8.1, "ωB97M(2)": -8.8}, "spread_across_methods_in_powers_of_ten": 0.7, "in_ωB97M-V": {"set_by": "the saddle", "ΔH_kJ_per_mol": 287, "log10_of_the_prefactor_of_exp(−ΔH/RT)_per_s": 13.6}}}, "species": [{"species": "Si(NEt2)4", "name": "tetrakis(diethylamino)silane", "formula": "C16H40N4Si", "spin": "singlet", "starts_relaxed": {"by the learned potential": 56, "by DFT, until clearly higher": 2}, "in_PBE0-D3(BJ)": {"bonds_to_the_centre": [{"ligand": "NEt2", "count": 4, "distances_Å": {"Si–N": 1.724}, "bond_order": 0.81, "relaxed_force_constant_N_per_m": 409, "ligand's_intrinsic_charge_e": -0.37}], "angles_degrees": {"N–Si–N": [106, 111]}, "centre's_charge_e": {"intrinsic": 1.47, "Bader": 3.15}, "dipole_moment_D": 0.0, "highest_filled_level_eV": -5.8, "orbital_gap_eV": 5.64, "zero_point_energy_kJ_per_mol": 1474.0, "entropy_at_298_K_J_per_mol_K": 733, "strongest_harmonic_infrared_bands_[cm⁻¹,km/mol]": [[1063, 312], [1228, 273], [1242, 253], [2956, 282], [3123, 362]], "atoms_Å": "Si 0.000 0.000 0.000; C -3.391 -1.317 1.620; C -2.651 -0.248 0.832; N -1.559 -0.737 0.018; C -1.939 -1.630 -1.063; C -1.676 -3.101 -0.782; H -3.870 -2.043 0.960; H -4.174 -0.861 2.230; H -2.713 -1.860 2.282; H -3.382 0.287 0.204; H -2.246 0.491 1.526; H -1.414 -1.351 -1.982; H -3.004 -1.480 -1.281; H -0.611 -3.270 -0.620; H -2.207 -3.437 0.109; H -1.995 -3.720 -1.625; C 1.227 2.470 -2.873; C 1.219 2.081 -1.403; N 0.003 1.439 -0.950; C -1.192 2.264 -0.999; C -2.112 1.965 -2.172; H 1.063 1.601 -3.512; H 2.189 2.914 -3.139; H 0.453 3.205 -3.098; H 1.417 2.984 -0.804; H 2.048 1.398 -1.210; H -1.763 2.154 -0.071; H -0.888 3.318 -1.029; H -2.983 2.625 -2.162; H -2.465 0.934 -2.121; H -1.596 2.093 -3.125; C 3.158 -1.608 0.694; C 1.830 -2.047 0.098; N 1.176 -1.036 -0.717; C 1.294 -1.223 -2.148; C 2.710 -1.126 -2.691; H 3.866 -1.318 -0.083; H 3.012 -0.748 1.349; H 3.605 -2.413 1.283; H 1.979 -2.946 -0.513; H 1.168 -2.357 0.913; H 0.672 -0.469 -2.635; H 0.878 -2.201 -2.438; H 3.159 -0.160 -2.454; H 2.706 -1.244 -3.778; H 3.353 -1.906 -2.280; C 0.630 2.744 2.261; C 1.301 1.412 1.965; N 0.379 0.335 1.648; C 0.139 -0.610 2.719; C -0.547 -0.026 3.944; H 1.373 3.508 2.504; H 0.065 3.083 1.392; H -0.063 2.662 3.099; H 2.009 1.554 1.141; H 1.913 1.108 2.823; H -0.475 -1.419 2.318; H 1.087 -1.071 3.039; H 0.065 0.744 4.418; H -1.509 0.419 3.684; H -0.721 -0.809 4.686"}}, {"species": "Si(NHEt)(NEt2)3", "name": "tris(diethylamino)(ethylamino)silane", "formula": "C14H36N4Si", "spin": "singlet", "starts_relaxed": {"by the learned potential": 84, "by DFT, until clearly higher": 2}, "in_PBE0-D3(BJ)": {"bonds_to_the_centre": [{"ligand": "NHEt", "count": 1, "distances_Å": {"Si–N": 1.719}, "bond_order": 0.83, "relaxed_force_constant_N_per_m": 404, "ligand's_intrinsic_charge_e": -0.36}, {"ligand": "NEt2", "count": 3, "distances_Å": {"Si–N": 1.727}, "bond_order": 0.81, "relaxed_force_constant_N_per_m": 402, "ligand's_intrinsic_charge_e": -0.37}], "angles_degrees": {"N–Si–N": [104, 106, 111, 112]}, "centre's_charge_e": {"intrinsic": 1.47, "Bader": 3.15}, "dipole_moment_D": 0.28, "highest_filled_level_eV": -5.85, "orbital_gap_eV": 5.63, "zero_point_energy_kJ_per_mol": 1324.3, "entropy_at_298_K_J_per_mol_K": 709, "strongest_harmonic_infrared_bands_[cm⁻¹,km/mol]": [[1056, 241], [1232, 210], [3025, 166], [3117, 189], [3124, 220]], "atoms_Å": "Si 0.000 0.000 0.000; C -0.282 -2.862 -2.221; C -0.723 -2.608 -0.788; N -1.083 -1.236 -0.502; H 0.590 -2.254 -2.469; H -1.078 -2.608 -2.926; H -0.023 -3.913 -2.372; H 0.083 -2.891 -0.107; H -1.565 -3.266 -0.543; H -1.964 -0.960 -0.906; C -0.652 2.170 -2.766; C 0.137 0.877 -2.606; N 0.818 0.731 -1.334; C 1.988 1.569 -1.158; C 3.167 1.188 -2.039; H -1.122 2.213 -3.751; H -0.013 3.050 -2.669; H -1.436 2.237 -2.008; H -0.541 0.030 -2.724; H 0.863 0.791 -3.423; H 2.289 1.505 -0.111; H 1.746 2.627 -1.337; H 3.472 0.156 -1.860; H 4.020 1.837 -1.828; H 2.934 1.291 -3.100; C 3.708 -0.942 0.992; C 2.346 -1.405 0.499; N 1.232 -0.641 1.025; C 0.983 -0.798 2.445; C 0.422 -2.155 2.848; H 3.812 -1.058 2.073; H 3.877 0.108 0.749; H 4.500 -1.533 0.525; H 2.236 -2.475 0.731; H 2.316 -1.331 -0.589; H 1.906 -0.606 3.005; H 0.285 -0.017 2.752; H 0.254 -2.195 3.927; H -0.529 -2.342 2.346; H 1.103 -2.968 2.592; C 0.224 2.862 2.141; C -0.633 2.528 0.927; N -1.004 1.131 0.823; C -2.105 0.727 1.676; C -3.468 1.118 1.128; H 0.447 3.931 2.175; H -0.280 2.599 3.073; H 1.169 2.316 2.105; H -1.539 3.145 0.941; H -0.096 2.813 0.021; H -1.983 1.152 2.682; H -2.073 -0.358 1.797; H -4.264 0.827 1.817; H -3.543 2.196 0.970; H -3.649 0.628 0.169"}}, {"species": "C2H4", "name": "ethylene", "formula": "C2H4", "smiles": "C=C", "spin": "singlet"}], "run_times": ["search over shapes, conformers and spins, with the learned potential OrbMol-v2, 3 runs (6 to 61 atoms): 14 to 994 s each on 4 vCPUs (AMD EPYC).", "PBE0-D3(BJ) relaxations and vibrations, in the DFT code, 2 runs (55 to 61 atoms): 415 to 655 s each on 32 vCPUs (AMD EPYC).", "single points in four functionals, with PBE0's charges and bond orders, in the DFT code, 3 runs (55 to 61 atoms): 257 to 425 s each on 32 vCPUs (AMD EPYC).", "PBE0-D3(BJ) relaxations and vibrations, in the DFT code (6 atoms): 10 s on 4 vCPUs (AMD EPYC).", "single points in four functionals, with PBE0's charges and bond orders, in the DFT code (6 atoms): 17 s on 4 vCPUs (AMD EPYC).", "search for the saddle point, with the learned potential OrbMol-v2 (61 atoms): 3,806 s on 4 vCPUs (AMD EPYC).", "PBE0-D3(BJ) saddle search and vibrations, in the DFT code (61 atoms): 1,318 s on 32 vCPUs (AMD EPYC)."]}